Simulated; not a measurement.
{"formula": "SrCaMg2Sn2", "space_group": "P3m1", "property": "Bader charges", "method": {"name": "r²SCAN, with Bader's analysis of the density", "program": "our DFT code", "known_error": "In our tests on over 100 crystals, our DFT code's and VASP's mean charges of an element differed by 0.01 e in the median, and by about 0.3 e at most, in perchlorates, where our DFT code's match a calculation with all the electrons."}, "notes": ["Sites are numbered by element in the order of the structure's list, and are given only where an element's atoms differ by 0.05 e or more.", "A Bader charge is not an oxidation state: in a salt it's usually smaller, and in an alloy it also counts how the atoms share the space.", "Our own script averages the atoms' charges, and gives any maximum of the density on a bond between two like atoms of a non-metal or metalloid to those atoms.", "Electrons between the atoms, as in an electride, count as an atom's unless the density has a maximum there.", "The values leave out spin–orbit coupling."], "structure": {"cell": {"a": 4.947, "c": 8.018}, "sites": [["Sr", "1a", 0, 0, 0], ["Ca", "1a", 0, 0, 0.4978], ["Mg", "1b", "1/3", "2/3", 0.3001], ["Mg", "1c", "2/3", "1/3", 0.7656], ["Sn", "1b", "1/3", "2/3", 0.7003], ["Sn", "1c", "2/3", "1/3", 0.2206]], "relaxed_in": "r²SCAN", "starting_structure": "a calculated one from the Open Quantum Materials Database"}, "values": {"mean_charges_e": {"Sr": 1.31, "Ca": 1.34, "Mg": 1.35, "Sn": -2.67}, "charges_of_unlike_sites_e": {"Sn1": -2.72, "Sn2": -2.62}, "mean_basin_volumes_Å3": {"Sr": 21.3, "Ca": 15.9, "Mg": 9.7, "Sn": 56.7}}, "ground_state": {"method": "r²SCAN", "program": "our DFT code", "energy_above_hull_meV_per_atom": 50, "magnetic_order": "none"}, "run_times": {"this_property": ["Our DFT code, r²SCAN single point with Bader charges (6 atoms, 600 k-points): 22 s on 4 vCPUs (AMD EPYC)."]}}